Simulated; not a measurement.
{"material": "amorphous Si₁₀As₆Te₆₂.₂Se₂₁.₈", "family": "chalcogenide glasses", "design": {"Ge": 0, "As": 6, "Sb": 0, "Si": 10, "Ga": 0, "chalcogens": {"Te": 74, "Se": 26}}, "nominal_atomic_percent": {"Si": 10, "As": 6, "Te": 62.16, "Se": 21.84}, "method": "A learned potential (a NEP fitted to r²SCAN-D3) cooled 16 melts of about 400 atoms from 1400 K at 0.5 K/ps in LAMMPS. The melts were cooled under 0.1 GPa, which was then released. The densities and neighbours are the potential's, at 300 K, over the 16 that stayed amorphous. The mean coordination counts an atom's neighbours, which lie within 1.18 times the sum of the covalent radii. The neighbours are counted in the same way. The rest are means over small cells, which the potential quenched faster. r²SCAN-D3 in the DFT code relaxed the atoms without spin, in a cell whose volume the potential had set, and HSE06 was run on the result. A gap lies between a cell's highest filled and lowest empty levels at Γ. The gap without tail states leaves about four orbitals per hundred atoms out of each band. The formation energy is from the elements' crystals, with no correction. The quench is many orders of magnitude faster than any real melt's, and the glass has no hydrogen or pores, so a deposited film may be denser or lighter. This composition may crystallise or unmix when it is really melted. In tests r²SCAN-D3 lowered the potential's resting cells by 20 to 75 meV/atom, so the potential's structures are approximate.", "check_against_measurements": {"summary": "This method's density was compared with 44 bulk chalcogenide glasses. It was 5% low on average and 12% low at worst, and a change between any two was off by 4.4% (root mean square). Between like glasses of one series it did no better than keeping the volume of an atom constant. The error follows the composition, for a reason that is unchecked. Ge–As–Se glasses with at most 25% Ge and at least 60% Se were 6 to 10% too light and GeS₂ 12%, while selenides with 33 to 40% Ge were within 2%, glasses with Ga within about 3%, and tellurides 0 to 5% too light. The number density is the same quantity over the known mean mass, so it has the same errors. No deposited film was compared, and nor was any gap, formation energy or coordination number.", "properties": {"density": {"bar": "met", "least_change_taken_as_resolved": "13%"}, "number density": {"bar": "met", "least_change_taken_as_resolved": "13%"}}}, "density_g_per_cm3": {"mean": 4.951, "standard_error": 0.006}, "atoms_per_nm3": {"mean": 28.706, "standard_error": 0.037}, "mean_coordination": {"mean": 2.443, "standard_error": 0.007}, "formation_energy_ev_per_atom": {"mean": -0.012, "standard_error": 0.004}, "r2scan_gap_ev": {"mean": 0.472, "standard_error": 0.077}, "r2scan_gap_without_tail_states_ev": {"mean": 1.136, "standard_error": 0.037}, "hse06_gap_ev": {"mean": 0.707, "standard_error": 0.12}, "hse06_gap_without_tail_states_ev": {"mean": 1.514, "standard_error": 0.042}, "each_glass_density_g_per_cm3": [4.935, 4.971, 4.935, 4.983, 4.932, 4.991, 4.955, 4.918, 4.987, 4.948, 4.935, 4.935, 4.991, 4.941, 4.94, 4.918], "neighbours": {"As": {"As": {"number": 0.135, "distance_angstrom": 2.545}, "Si": {"number": 0.042, "distance_angstrom": 2.419}, "Se": {"number": 1.07, "distance_angstrom": 2.443}, "Te": {"number": 1.784, "distance_angstrom": 2.686}}, "Si": {"As": {"number": 0.025, "distance_angstrom": 2.419}, "Si": {"number": 0.003, "distance_angstrom": 2.37}, "Se": {"number": 3.23, "distance_angstrom": 2.296}, "Te": {"number": 0.742, "distance_angstrom": 2.537}}, "Se": {"As": {"number": 0.294, "distance_angstrom": 2.443}, "Si": {"number": 1.48, "distance_angstrom": 2.296}, "Se": {"number": 0.004, "distance_angstrom": 2.363}, "Te": {"number": 0.228, "distance_angstrom": 2.635}}, "Te": {"As": {"number": 0.172, "distance_angstrom": 2.686}, "Si": {"number": 0.119, "distance_angstrom": 2.537}, "Se": {"number": 0.08, "distance_angstrom": 2.635}, "Te": {"number": 1.916, "distance_angstrom": 2.878}}}, "small_cells": {"asked": 6, "relaxed": 6, "with_hse06": 6, "whose_relaxation_ended_early": 0, "with_crystalline_order": 0}, "run_times": ["a learned potential's quench at 0.5 K/ps in LAMMPS, 4 melts to a run, 4 runs (399 to 401 atoms): 3,768 to 8,139 s each on 4 vCPUs (AMD EPYC, Intel Xeon).", "a learned potential's quench of 6 small cells in LAMMPS (78 atoms): 182 s on 4 vCPUs (AMD EPYC).", "r²SCAN-D3 relaxation, 6 runs (77 to 83 atoms): 154 to 567 s each on 16 vCPUs (AMD EPYC).", "r²SCAN-D3 single point, 6 runs (77 to 83 atoms): 8 to 24 s each on 16 vCPUs (AMD EPYC, Intel Xeon).", "HSE06 single point, 6 runs (77 to 83 atoms): 49 to 77 s each on 16 vCPUs (Intel Xeon)."]}